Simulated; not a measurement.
{"formula": "BiVO4", "space_group": "Pbcn", "property": "point defect", "of": {"defect": "Sn on Bi's site"}, "method": {"name": "HSE06 supercell at one k-point, with the atoms held where r²SCAN left them after a search in PBEsol, and corrected for its size", "program": "VASP 6.6.1, with our DFT code for the band gap and the permittivities, and pydefect 0.10.1 for the correction", "known_error": "Twenty donors' levels were 0.13 eV from measured ones on average, but the eight deeper than 0.1 eV were 0.3 off and the worst 1.2."}, "notes": ["Charges from +1 to −1 were calculated, in a supercell of 96 atoms whose images lie 10.6 Å apart. There, at one mean-value k-point, away from Γ, VASP relaxed nine defect structures with PBEsol, and then, with r²SCAN, the best at each charge that the defect held. A relaxation stops, often at its first step in the second functional, once it is predicted to gain under 4 meV more in the first or 8 meV in the second, and that gain is counted. One that runs out of steps may have up to 50 meV left. The size correction (after Kumagai and Oba) uses a static permittivity taken as 34 to 189 by axis. In our DFT code's perturbation theory with r²SCAN a polar vibration is too near zero in frequency to fix the permittivity, and that vibration is taken as real and very soft.", "Only the nearest neighbours are listed, so longer bonds may be left out.", "In such a compound of Bi and V, HSE06's gap may be too wide as well as too narrow, and the levels' depths err with it.", "The remaining notes are on the crystal's structure and ground state.", "A real form can lie above another if it is made at high pressure or temperature. DFT can also misrank two forms, as r²SCAN puts rutile above anatase, and hcp Co above bcc.", "With spin–orbit coupling a gap in r²SCAN is usually too narrow, so it needn't be nearer the real one than the gap without."], "values": {"host_band_gap_eV": 3.73, "stable_charges": [1, -1], "transition_levels": [{"charges": "+1/-1", "above_valence_band_eV": 2.3, "below_conduction_band_eV": 1.43}]}, "structure": {"cell": {"a": 5.023, "b": 11.979, "c": 5.307}, "sites": [["Bi", "4c", 0, 0.1148, 0.25], ["V", "4c", 0, 0.3935, 0.25], ["O", "8d", 0.1467, 0.3076, 0.0436], ["O", "8d", 0.2442, 0.0343, 0.9154]], "relaxed_in": "r²SCAN", "starting_structure": "a measured one from the Crystallography Open Database"}, "ground_state": {"method": "r²SCAN", "program": "our DFT code", "energy_above_hull_meV_per_atom": 8, "magnetic_order": "none"}, "notes_on_the_results": {"notes": ["VASP then ran HSE06 on three of the defect's structures and on the perfect cell, with the atoms held. Those are the states that were stable in r²SCAN or might become so, and the hybrid hasn't tested any other charge. The valence-band top is the perfect cell's highest level, moved by r²SCAN's step from its k-point to the true top, and the gap of 3.7 eV is HSE06's by our DFT code. These values leave out spin–orbit coupling, which narrows the ground state's gap by 0.16 eV.", "As the Fermi level rises through the gap, the defect's charge goes from +1 to −1. (+1/−1) lies 2.30 eV above the valence-band top and 1.43 eV below the conduction-band bottom. It takes more than one electron at once (negative U), and there the charge 0 lies 0.47 eV higher.", "Counting from the valence-band top, the study from r²SCAN's energies, in the same gap, has (+1/−1) at 2.26 eV.", "At a charge of −1, it has 8 O at 2.38 to 2.71 Å, where Bi had 8 O at 2.34 to 2.66 Å. At a charge of +1, it has 6 O at 2.09 to 2.15 Å, where Bi had 8 O at 2.34 to 2.66 Å (of which 2 O are now 3.07 Å away), and lies 0.4 Å off the site.", "The remaining notes are on the crystal's structure and ground state.", "The crystal lies 8 meV per atom above another structure of this formula, one from the Materials Project in space group I4_1/a.", "Without spin–orbit coupling, a wide gap in r²SCAN of an oxide of Bi is typically within about 10% of the measured edge of absorption."]}, "run_times": {"this_property": ["Our DFT code, r²SCAN single point (24 atoms, 32 k-points): 13 s on 4 vCPUs (Intel Xeon 6975P-C).", "Our DFT code, HSE06 single point with band energies (24 atoms, 36 k-points, bands at 6 k-points): 3.5 min on 16 vCPUs (AMD EPYC).", "Our DFT code, r²SCAN single point with band energies (24 atoms, 64 k-points, bands at 4 k-points): 14 s on 4 vCPUs (AMD EPYC 9R45).", "Our DFT code, r²SCAN DFPT Γ-point phonons, permittivity and Born charges with their ground state (24 atoms, 48 k-points, further k-points of its own for the field's response): 6.5 min on 16 vCPUs (Intel Xeon).", "Our DFT code, r²SCAN DFPT Γ-point phonons with their ground state (24 atoms, 192 k-points): 4.4 min on 16 vCPUs (Intel Xeon).", "pydefect, finite-size charge corrections, 10 runs: 2 to 4 s each on 4 vCPUs (AMD EPYC), summing to 29 s.", "Its runs, timed or not, include those on the perfect crystal, and the semilocal search for the defect's structures."]}}